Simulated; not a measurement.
{"formula": "PtSiBi", "space_group": "C2/m", "property": "relaxed structure and formation energy", "method": {"name": "r²SCAN", "program": "dft", "known_error": "On compounds other than oxides and halides in our tests, it missed measured formation enthalpies by 0.06 eV per atom and volumes by 1.6% on average. Its competing phases and elements may have used any of our builds. Put on one zero, their energies agreed within 0.13 meV per atom in nine of ten, but about one magnetic run in fifty ended in another state."}, "notes": ["A learned potential took the relaxation's first steps, and DFT finished it. No distortion of lower symmetry was looked for, except any that an order of spins or orbitals brings, so the crystal may be unstable against one.", "The values with spin–orbit coupling rest on a further run, with no atom moved. All the others leave it out. In our tests on four compounds of Pb, formation energies lay 0.12 eV per atom below measured enthalpies on average without the coupling, and 0.03 below with it.", "The hull is built from a list of measured and predicted phases of these elements, in the same method. Most of those were relaxed by a learned potential and then loosely by DFT, which in a few left the potential's cell as it was.", "In our tests the cohesive energies of 22 transition metals missed by 0.4 eV per atom on average, and a compound carries its elements' errors in proportion.", "Without spin–orbit coupling, which lowers free atoms of Tl, Pb, Bi and Po, the cohesive energy is too high.", "The states at the Fermi level are averaged over about 0.1 eV.", "The formation energy is relative to fcc Pt, diamond Si and rhombohedral Bi."], "values": {"formation_energy_eV_per_atom": -0.361, "energy_above_hull_meV_per_atom": 99, "cohesive_energy_eV_per_atom": 4.57, "band_gap_eV": 0.0, "states_at_fermi_level_per_eV_per_atom": 0.3, "unenhanced_sommerfeld_coefficient_mJ_per_K2_per_mol_of_atoms": 0.71, "density_g_per_cm3": 11.15, "volume_Å3_per_atom": 21.44, "magnetic_order": "none", "formation_energy_with_spin_orbit_eV_per_atom": -0.32, "band_gap_with_spin_orbit_eV": 0.0, "states_at_fermi_level_with_spin_orbit_per_eV_per_atom": 0.31, "dimensions_of_bonding": 3, "is_polar": false, "nearest_neighbours_Å": {"Pt–Si": 2.4, "Pt–Bi": 2.85}, "neighbours": {"Pt": "3 Si (1 at 2.40 and 2 at 2.42 Å) and 4 Bi (2 at 2.85, 1 at 2.87 and 1 at 3.20 Å)", "Si": "3 Pt (1 at 2.40 and 2 at 2.42 Å) and 1 Si at 2.42 Å", "Bi": "4 Pt (2 at 2.85, 1 at 2.87 and 1 at 3.20 Å) and 3 Bi (1 at 3.24 and 2 at 3.41 Å)"}, "shortest_distances_of_other_pairs_Å": {"Si–Bi": 3.43, "Pt–Pt": 3.84}, "lowest_mixture_of_other_formulas": [{"formula": "PtSi", "space_group": "Pnma", "share_of_atoms": 0.667, "formation_energy_eV_per_atom": -0.69, "structure_is_from": "the Materials Project"}, {"formula": "Bi", "share_of_atoms": 0.333}], "energy_above_that_mixture_meV_per_atom": 99}, "structure": {"cell": {"a": 8.803, "b": 3.867, "c": 7.613, "beta": 96.78}, "sites": [["Pt", "4i", 0.1865, 0, 0.286], ["Si", "4i", 0.3725, 0, 0.5438], ["Bi", "4i", 0.1281, 0, 0.8634]], "relaxed_in": "r²SCAN", "before_relaxation": {"source": "a calculated one from the Alexandria database", "space_group": "C2/m", "cell": {"a": 8.951, "b": 3.847, "c": 7.663, "beta": 97.13}, "sites": [["Pt", "4i", 0.1866, 0, 0.2859], ["Si", "4i", 0.374, 0, 0.5431], ["Bi", "4i", 0.1259, 0, 0.8641]]}}, "notes_on_the_results": {"notes": ["Another structure of this formula, one built by analogy with a form of PtSiSb, in space group Pbca, lies 13 meV per atom below the crystal. That structure has a formation energy of −0.374 eV per atom and 20.9 Å³ per atom, and is listed with 24 atoms in its primitive cell. On its own mesh of k-points, that structure's gap is zero in r²SCAN.", "No lower state came from starting with parallel spins."]}, "run_times": {"relaxation_and_ground_state": ["The learned potential PET-MAD, first guess at the structure, which DFT may not use (6 atoms): 19 s on 4 vCPUs (Intel Xeon).", "r²SCAN single point, 5 runs (6 atoms): from 5 s (288 k-points, light settings) to 26 s (288 k-points, spin-polarised, light settings) on 4 vCPUs, summing to 78 s.", "r²SCAN relaxation (6 atoms, 300 k-points, 7 steps): 5 s on 16 vCPUs (AMD EPYC).", "r²SCAN single point with band energies (6 atoms, 360 k-points, bands at 465 k-points): 9 s on 16 vCPUs (AMD EPYC).", "r²SCAN single point with density of states (6 atoms, 192 k-points, 1,536-point k-mesh for the density of states): 5 s on 16 vCPUs (AMD EPYC).", "r²SCAN+SOC single point with density of states (6 atoms, 192 k-points, 1,536-point k-mesh for the density of states): 20 s on 16 vCPUs (AMD EPYC).", "Together these used 17 vCPU-minutes."]}}